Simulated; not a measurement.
{"formula": "UTiCl6", "space_group": "C2/m", "property": "refractive index and optical absorption", "method": {"name": "r²SCAN+U+rVV10 by independent particles, moved to HSE06's gap, without excitons, local fields, phonons or spin–orbit coupling", "program": "dft", "known_error": "We have no test on magnets, and in our tests on 54 other crystals with direct gaps over 1.2 eV, it missed the refractive index measured below the gap by 3% on average."}, "notes": ["Spin–orbit coupling, which is left out, splits a partly filled f shell, and may change the gap and this spectrum markedly.", "HSE06 can hold up moments and open a false gap in a compound that is really a metal, as many with one d electron or a mixed valence are.", "The onsets share the error of HSE06's gap. We have no test on such magnets, and in our tests on four magnetic dioxides of actinides HSE06 missed the measured gap by 0.3 eV on average.", "The remaining notes are on the crystal's structure and ground state.", "A partly filled 5f shell has several states in r²SCAN, and a calculation can end in one that is up to 0.1 eV per atom above the lowest, with another gap and another ranking of the magnetic orders. In our tests against measurement, r²SCAN bound uranium's fluorides and chlorides too strongly, by 0.06 to 0.24 eV per atom, and most at its highest valences.", "The ground state's moments on uranium are the spins alone, without the orbital moments that spin–orbit coupling brings. The real moments on uranium, and their order, may be quite different, or they may vanish.", "r²SCAN puts the filled 5f levels of uranium too high and the empty ones too low, so the real gap may be much wider than r²SCAN's, as it was by 1.5 to 2 eV in our tests of three dioxides.", "r²SCAN+U+rVV10 can choose the wrong magnetic order, or give one to a crystal that really has none."], "caution": "Some of these results are doubtful; see the notes after them.", "structure": {"cell": {"a": 6.427, "b": 10.948, "c": 6.347, "beta": 108.01}, "sites": [["U", "2a", 0, 0, 0], ["Ti", "2d", 0, 0.5, 0.5], ["Cl", "4i", 0.2527, 0, 0.7372], ["Cl", "8j", 0.2303, 0.3383, 0.741]], "relaxed_in": "r²SCAN+U+rVV10 (U = 1.4 eV on Ti)", "starting_structure": "a calculated one from the Alexandria database"}, "values": {"refractive_index_at_long_wavelengths": 2.6, "electronic_permittivity": 6.74, "refractive_index_at_589_nm": 1.69, "refractive_index_at_589_nm_by_polarisation": {"at 53° from c": 0.8, "along b": 1.88, "at 35° from a": 2.1}, "birefringence_at_long_wavelengths": 1.705, "birefringence_at_589_nm": 1.295, "abbe_number": null, "onset_of_direct_absorption_at_1_per_μm_eV": 0.96, "onset_above_band_gap_eV": 0.0, "onset_of_direct_absorption_at_10_per_μm_eV": 0.96, "direct_absorption_at_589_nm_per_μm": 0.42, "efficiency_of_an_ideal_solar_cell_0.5_μm_thick_by_direct_absorption_percent": 26.0}, "ground_state": {"method": "r²SCAN+U+rVV10", "program": "dft", "energy_above_hull_meV_per_atom": 77, "magnetic_order": "antiferromagnetic"}, "notes_on_the_results": {"notes": ["Every transition is moved up by 0.57 eV, which makes the least direct gap 0.96 eV, as in HSE06. That is also its band gap.", "The transition across r²SCAN+U+rVV10's least direct gap is weak: its Kane energy 2|p|²/m is 0.44 eV, as a mean over polarisations. That is summed over the 2 transitions within about 0.03 eV of the lowest. No transition at that point up to 3.0 eV higher has a mean Kane energy of 1 eV. But absorption is strong just above that gap, so the transition across the least direct gap doesn't describe the edge.", "Some polarisation reaches 1 per μm at 0.96 eV, and at 1.79 eV all of them do, a spread of 0.83 eV. The first polarisation lies at 53° from c and the last nearly perpendicular to the bc plane, 46° apart.", "Up to 8 eV, the mean ε₂, smoothed by 0.1 eV, has peaks of 15 at 1.0 eV, 0.78 at 2.7 eV, 1.3 at 4.2 eV and 1.8 at 5.4 eV.", "Light of 589 nm lies above the direct gap, so the index there is the real part of a complex one, which we haven't tested and which can change fast with the wavelength. The mean index rises by 0.3946 from 656 to 486 nm, for an Abbe number of 1.8, which doesn't count, since the crystal absorbs at or near those wavelengths.", "Sunlight (AM1.5G) offers 50.5 mA/cm² above the band gap of 0.96 eV, of which a film 500 nm thick on a mirror, with no reflection at its front, absorbs 42.3. With only the radiative loss of a perfect absorber with that gap, a film's efficiency would be 26.0%. That is as uncertain as the absorption near the edge.", "The shift exceeds the gap that it corrects, so the strength of the absorption near the edge is uncertain. Where that absorption is strong, the index is uncertain too, even at long wavelengths. In a magnet one shift for all transitions is crude, and those within an ion's own shell, which colour many such crystals, are missing. Its magnetic order, with its orbitals, has less symmetry than the given structure, and so adds to any difference between polarisations. Domains, or warmth, would average that part out. Local fields would lower the index and the absorption most for light polarised perpendicular to its layers. In our tests on four layered semiconductors, that index less the one within the layers was 0.2 to 0.6 too high, so a large birefringence may be half the real one, and a small one many times too small or of the wrong sign. With uranium, spin–orbit coupling could lower the edge by anything from almost nothing to about 1.2 eV, and no value from this spectrum is corrected for that. If p, d or f levels of uranium form a band edge, spin–orbit coupling mixes them, which can brighten a weak or forbidden transition, though not one that parity forbids, and can shrink the spread between polarisations. r²SCAN+U+rVV10 misplaces the f levels of uranium, so the transitions from or to them are unreliable.", "The remaining notes are on the crystal's structure and ground state.", "The ground state's band edges weren't searched for again with spin–orbit coupling, so its gap with that may be too wide."]}, "run_times": {"this_property": ["HSE06 single point with band energies, 2 runs (32 atoms, 8 k-points, bands at 4 k-points, spin-polarised): 59 min to 1.8 h each on 32 vCPUs.", "PBEsol+U single point, 2 runs (32 atoms, 4 k-points, spin-polarised): 58 to 59 s each on 4 vCPUs (Intel Xeon).", "PBEsol+U search for the lowest filling of the orbitals (32 atoms, 4 k-points, spin-polarised, light settings): 18 min on 4 vCPUs (Intel Xeon).", "r²SCAN+U+rVV10 single point with independent-particle optics, with its SCF unconverged, 2 runs (32 atoms, 60 k-points, spin-polarised): 8.7 min (1 k-point for the optics, 109 empty bands) and 15 min (220 empty bands) on 16 vCPUs (Intel Xeon).", "r²SCAN+U+rVV10 single point with independent-particle optics, 2 runs (32 atoms, 60 k-points, spin-polarised): 6.5 min (1 k-point for the optics, 109 empty bands) and 96 min (220 empty bands, k·p interpolation between the k-points) on 32 vCPUs.", "Together these used 152 vCPU-hours."]}}